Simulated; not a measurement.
{"formula": "BaAu2Sb2", "space_group": "P2_1/m", "property": "electric field gradients and quadrupole couplings", "method": {"name": "r²SCAN+rVV10", "program": "dft", "known_error": "These runs use's own PAW data, which differ from the ground state's."}, "notes": ["The gradients are for atoms at rest. Vzz is the tensor's principal value of largest size. A coupling is the size of eQVzz/h, for the isotope's tabulated quadrupole moment Q (Stone, IAEA, INDC(NDS)-0833, 2021). A site's number counts its element's sites in the structure's order.", "Spin–orbit coupling is left out, which can move the gradients at and beside Au and Sb. In our tests it moved some heavy elements' by next to nothing, and Bi's in Bi₂Se₃ by over half."], "caution": "Some of these results are doubtful; see the notes after them.", "structure": {"cell": {"a": 4.939, "b": 4.823, "c": 11.026, "beta": 91.2}, "sites": [["Ba", "2e", 0.2395, 0.25, 0.2443], ["Au", "2e", 0.2461, 0.25, 0.6309], ["Au", "2e", 0.8108, 0.25, 0.0023], ["Sb", "2e", 0.3034, 0.25, 0.8761], ["Sb", "2e", 0.7455, 0.25, 0.5008]], "relaxed_in": "r²SCAN+rVV10", "starting_structure": "a calculated one from the Materials Project"}, "values": {"sites": {"Ba": {"Vzz_1e21_V_per_m2": 1.73, "asymmetry": 0.57, "isotope": "137Ba", "quadrupole_coupling_size_MHz": 9.85, "highest_NQR_line_MHz": 5.18}, "Au1": {"Vzz_1e21_V_per_m2": -8.96, "asymmetry": 0.42, "Vzz_axis": "towards a neighbouring Sb", "isotope": "197Au", "quadrupole_coupling_size_MHz": 119, "highest_NQR_line_MHz": 61.0}, "Au2": {"Vzz_1e21_V_per_m2": 2.35, "asymmetry": 0.24, "Vzz_axis": "at 70° to its shortest bond (to Sb)", "isotope": "197Au", "quadrupole_coupling_size_MHz": 31.1, "highest_NQR_line_MHz": 15.7}, "Sb1": {"Vzz_1e21_V_per_m2": -5.63, "asymmetry": 0.51, "isotope": "121Sb", "quadrupole_coupling_size_MHz": 74.0, "highest_NQR_line_MHz": 21.2}, "Sb2": {"Vzz_1e21_V_per_m2": -24.8, "asymmetry": 0.18, "isotope": "121Sb", "quadrupole_coupling_size_MHz": 325, "highest_NQR_line_MHz": 97.0}}}, "ground_state": {"method": "r²SCAN+rVV10", "program": "dft", "energy_above_hull_meV_per_atom": 0, "magnetic_order": "none"}, "notes_on_the_results": {"notes": ["By Löwdin's projections in the DFT code, Au1's d orbitals hold 9.64 electrons, and dxy + dx²−y² − (dxz + dyz)/2 − dz² is 0.00, with z along the axis of Vzz; Au2's d orbitals hold 9.69 electrons, and dxy + dx²−y² − (dxz + dyz)/2 − dz² is −0.02, with z along the axis of Vzz. These counts move charge from anions to cations, so they compare only between sites with like neighbours, and to about 0.03 electron. A positive imbalance makes Vzz more positive, but uneven p orbitals, which aren't counted, often outweigh it.", "The gradient at Au1 and Au2 is less sure than the known error says. Those of linear gold(I) were 11 to 38% too small, and those of square-planar gold(III) up to 1.9 mm/s off, most of all where the measured one is near zero.", "At Ba, Sb1 and Sb2, a coarser mesh of k-points may change the gradient by up to a quarter, or by 0.04 × 10²¹ V/m² where it is small."]}, "run_times": {"this_property": ["r²SCAN+rVV10 single point with electric field gradients (10 atoms, 1,560 k-points): 71 s on 16 vCPUs (Intel Xeon).", "r²SCAN+rVV10 single point with electric field gradients on a coarser k-mesh as a check (10 atoms, 726 k-points): 2.0 min on 4 vCPUs (Intel Xeon).", "r²SCAN+rVV10 single point (10 atoms, 360 k-points): 20 s on 16 vCPUs (AMD EPYC).", "Together these used 32 vCPU-minutes."]}}